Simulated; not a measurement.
{"formula": "FeCoAs6", "space_group": "C2/m", "property": "band gap", "method": {"name": "HSE06, without phonons or spin–orbit coupling", "program": "dft", "known_error": "In our tests HSE06 closed several narrow gaps, of up to 0.3 eV, and an optical one of 0.75 eV. A zero can also be false where the real crystal has a lower symmetry."}, "notes": ["The run keeps the crystal's symmetry, so it could miss a gap that needs orbitals or charges to order.", "The remaining notes are on the crystal's structure and ground state.", "r²SCAN puts the magnetic metals Cr, Fe and Co too low in energy beside many of their compounds, so one that has been made can seem unstable, most of all where that element is among its competing phases.", "r²SCAN can give a metal moments that are too large, or that the real one lacks, and can choose the wrong order."], "caution": "The crystal's structure or ground state is in some doubt; see the notes after the results.", "values": {"band_gap_eV": 0.0}, "structure": {"cell": {"a": 11.613, "b": 8.25, "c": 8.251, "beta": 134.68}, "sites": [["Fe", "4e", 0.25, 0.25, 0], ["Co", "4f", 0.25, 0.25, 0.5], ["As", "4i", 0.152, 0, 0.8035], ["As", "4i", 0.1606, 0, 0.5113], ["As", "8j", 0.0013, 0.3496, 0.345], ["As", "8j", 0.1504, 0.1563, 0.1523]], "relaxed_in": "r²SCAN", "starting_structure": "a calculated one from the Alexandria database"}, "ground_state": {"method": "r²SCAN", "program": "dft", "energy_above_hull_meV_per_atom": 8, "band_gap_eV": 0.0, "magnetic_order": "antiferromagnetic"}, "notes_on_the_results": {"notes": ["The bands touch, cross or nearly do, so any gap is under 0.05 eV.", "The band edges aren't followed once the gap has closed, so how far the bands overlap or have crossed is unknown.", "The remaining notes are on the crystal's structure and ground state.", "The ground state's bands, in r²SCAN, touch or overlap only slightly, and that functional can close a real gap."]}, "run_times": {"this_property": ["HSE06 single point with band energies, 2 runs (32 atoms, 16 k-points, spin-polarised): 75 s (bands at 6 k-points) and 4.2 min (bands at 12 k-points) on 32 vCPUs.", "HSE06 single point (32 atoms, 16 k-points, spin-polarised): 2.1 min on 32 vCPUs (Intel Xeon).", "Together these used 4.0 vCPU-hours."]}}